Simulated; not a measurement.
{"formula": "Ca2MnAl2Si3O13", "space_group": "P2_1/m", "property": "refractive index and optical absorption", "method": {"name": "r²SCAN+U by independent particles, moved to HSE06's gap, without excitons, local fields, phonons or spin–orbit coupling", "program": "dft", "known_error": "We have no test on magnets, and in our tests on 54 other crystals with direct gaps over 1.2 eV, it missed the refractive index measured below the gap by 3% on average."}, "notes": ["HSE06 can hold up moments and open a false gap in a compound that is really a metal, as many with one d electron or a mixed valence are.", "The onsets share the error of HSE06's gap. In our tests on 44 magnetic insulators of 3d metals, HSE06 missed the measured gap, mostly an edge of absorption, by 0.7 eV on average, and was usually too wide.", "Coordinates of k are in the reciprocal axes of the conventional cell.", "The remaining notes are on the crystal's structure and ground state.", "In our tests on oxides, the gap in r²SCAN with a U missed measured ones by 0.5 eV on average, and was about as often too wide as too narrow.", "r²SCAN+U can choose the wrong magnetic order, or give one to a crystal that really has none."], "caution": "Some of these results are doubtful; see the notes after them.", "structure": {"cell": {"a": 8.878, "b": 5.729, "c": 10.078, "beta": 111.6}, "sites": [["Ca", "2e", 0.2203, 0.25, 0.5882], ["Ca", "2e", 0.5842, 0.25, 0.8381], ["Mn", "2a", 0, 0, 0], ["Al", "2d", 0.5, 0, 0.5], ["Al", "2e", 0.977, 0.25, 0.2807], ["Si", "2e", 0.3027, 0.25, 0.981], ["Si", "2e", 0.6014, 0.25, 0.2652], ["Si", "2e", 0.8668, 0.25, 0.675], ["O", "2e", 0.028, 0.25, 0.1269], ["O", "2e", 0.3114, 0.25, 0.8282], ["O", "2e", 0.3698, 0.25, 0.4458], ["O", "2e", 0.4936, 0.25, 0.0919], ["O", "2e", 0.6722, 0.25, 0.6167], ["O", "2e", 0.7885, 0.25, 0.2863], ["O", "2e", 0.9428, 0.25, 0.8587], ["O", "4f", 0.0591, 0.5158, 0.3697], ["O", "4f", 0.2182, 0.0187, 1.0203], ["O", "4f", 0.44, 0.5185, 0.6645]], "relaxed_in": "r²SCAN+U (U = 1.7 eV on Mn)", "starting_structure": "a calculated one from the Materials Project"}, "values": {"refractive_index_at_long_wavelengths": 1.81, "electronic_permittivity": 3.29, "refractive_index_at_589_nm": 1.86, "refractive_index_at_589_nm_by_polarisation": {"along b": 1.83, "at 7° from c": 1.85, "nearly perpendicular to the bc plane": 1.9}, "birefringence_at_long_wavelengths": 0.044, "birefringence_at_589_nm": 0.068, "abbe_number": null, "onset_of_direct_absorption_at_1_per_μm_eV": 1.5, "onset_above_band_gap_eV": 0.03, "onset_of_direct_absorption_at_10_per_μm_eV": 4.33, "direct_absorption_at_589_nm_per_μm": 0.15, "efficiency_of_an_ideal_solar_cell_0.5_μm_thick_by_direct_absorption_percent": 14.2}, "ground_state": {"method": "r²SCAN+U", "program": "dft", "energy_above_hull_meV_per_atom": 67, "magnetic_order": "ferromagnetic", "kind_of_order_is_decided_in_this_method": false}, "notes_on_the_results": {"notes": ["Every transition is moved up by 1.16 eV, which makes the least direct gap 1.50 eV, as in HSE06. The band gap in HSE06 is 1.47 eV, and without phonons nothing is absorbed between the two.", "The transition across r²SCAN+U's least direct gap, at a point near k = (0.22, 0.33, −0.56), is forbidden or nearly so: its Kane energy 2|p|²/m is under 0.01 eV. No transition at that point up to 3.0 eV higher has a mean Kane energy of 1 eV.", "Some polarisation reaches 1 per μm at 1.50 eV, and each has done so by 3.12 eV. But they don't all reach it at once until 3.59 eV.", "Up to 9 eV, the mean ε₂, smoothed by 0.1 eV, has peaks of 0.29 at 2.4 eV, 1.7 at 5.0 eV, 1.4 at 5.9 eV and 1.5 at 6.4 eV.", "Light of 589 nm lies above the direct gap, so the index there is the real part of a complex one, which we haven't tested and which can change fast with the wavelength. The mean index doesn't rise from 656 nm to 486, where it is 1.82 and 1.82, so it has no Abbe number.", "Sunlight (AM1.5G) offers 30.0 mA/cm² above the band gap of 1.47 eV, of which a film 500 nm thick on a mirror, with no reflection at its front, absorbs 13.4. With only the radiative loss of a perfect absorber with that gap, a film's efficiency would be 14.2%. That is as uncertain as the absorption near the edge.", "The shift exceeds the gap that it corrects, so the strength of the absorption near the edge is uncertain. Where that absorption is strong, the index is uncertain too, even at long wavelengths. In a magnet one shift for all transitions is crude, and those within an ion's own shell, which colour many such crystals, are missing.", "The remaining notes are on the crystal's structure and ground state.", "The crystal's relaxation moved far from the starting structure.", "The magnetic order is undecided, since the lowest states are too close to rank with confidence."]}, "run_times": {"this_property": ["HSE06 single point with band energies (42 atoms, 18 k-points, bands at 10 k-points, spin-polarised): 4.7 min on 16 vCPUs (Intel Xeon).", "r²SCAN+U single point with independent-particle optics (42 atoms, 96 k-points, 274 bands, k·p interpolation between the k-points, spin-polarised): 6.3 min on 16 vCPUs (Intel Xeon).", "r²SCAN+U single point with independent-particle optics (42 atoms, 96 k-points, 1 k-point for the optics, 77 empty bands, spin-polarised): 1.9 min on 16 vCPUs (Intel Xeon).", "Together these used 3.4 vCPU-hours."]}}